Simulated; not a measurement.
{"formula": "WSe2", "space_group": "P6_3/mmc", "property": "the gap and the moments in HISS, a hybrid with two range separations", "method": {"name": "a middle-range hybrid, starting from the crystal as relaxed in r²SCAN+rVV10", "program": "dft", "run_in": "HISS", "in_general": "HISS has exact exchange only at middle range (Lucero et al., 2012). Spin–orbit coupling and zero-point motion are left out. Allowing for those, in our tests it usually beat HSE06 in main-group semiconductors above 1.5 eV (tetrahedral ones mostly within 0.3), copper and silver halides, and wide-gap ionic crystals, though there it stays too narrow. Narrower gaps were too wide, and transition-metal oxides' by up to 3 eV. The DFT code gives the levels and the moments, and our own scripts find the band edges among them.", "caveats": ["The authors of HISS fitted its three parameters partly to the band gaps of a small set of solids, and this crystal may have been among them."]}, "notes": ["The DFT code calculated the crystal as relaxed in r²SCAN+rVV10, with no atom moved, in HISS, which has exact exchange only at middle range, on PBE: at most 36%, where two electrons are 0.8 Å apart, and none where they meet or are far apart."], "values": {"band_gap_by_HISS_in_eV": 1.58, "excess_of_the_least_direct_gap_over_the_band_gap_by_HISS_in_eV": 0.42}, "structure": {"cell": {"a": 3.3, "c": 13.149}, "sites": [["W", "2c", "1/3", "2/3", 0.25], ["Se", "4f", "1/3", "2/3", 0.6233]], "relaxed_in": "r²SCAN+rVV10", "starting_structure": "a measured one from the Crystallography Open Database"}, "notes_on_the_results": {"notes": ["Band gap (HISS): 1.58 eV, indirect, from Γ to a point near k = (0.18, 0.18, 0). The least direct gap is 2.00 eV, at K. r²SCAN+rVV10's own gap is 1.12 eV, and its least direct gap is 1.61 eV. Here k is in the reciprocal axes of the conventional cell."]}, "run_times": {"this_calculation": ["HISS single point with band energies (6 atoms, 128 k-points, bands at 3 k-points): 25 s on 16 vCPUs (AMD EPYC)."]}}